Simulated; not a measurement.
{"formula": "Hf2RhIr", "space_group": "Cmcm", "property": "orbital make-up of the electronic states", "method": {"name": "r²SCAN, with Löwdin's projections of the states", "program": "our DFT code", "known_error": "In our tests on 61 crystals, our DFT code and VASP agreed within 0.05 eV on a centre and 1 point on a share nine times in ten, but another choice of orbitals often changes a share by 10 to 60% of itself, and typically moves a centre by 0.1 eV, or by 0.3 for an early metal's d and 0.7 for a metal's p."}, "notes": ["Our DFT code projects the states on free atoms' orbitals, made orthogonal by Löwdin's method, and our own script averages over energy, so counts and shares are approximate.", "A shell's centre is the mean energy of the middle 80% of its filled states, over all its element's atoms, and its marks are the means around their 10% and 90% points. Its count includes its share of the bonds, so a formally empty shell has one too.", "Energies are from the Fermi level, and states are counted down to −12 eV, or −17 for Hf 5d. A shell may have gaps between its marks, so its centre is a mean and needn't be a level. Weight in a distant band can pull a mark far out, and the centre too.", "Densities of states are of both spins, and are converged to about 5%, except beside narrow peaks and in dips. Those at the Fermi level are averaged over about 0.1 eV, so beside a steep edge they take in its tail.", "The rest of the states lies in shells that aren't named, such as most elements' outer s, or in no orbital, as between the atoms. Most metals' empty p shells aren't projected on, so their neighbours' counts and shares take in part of that weight.", "These states are calculated without spin–orbit coupling, which would split Hf 5d and Ir 5d."], "structure": {"cell": {"a": 3.345, "b": 19.7, "c": 4.317}, "sites": [["Hf", "4c", 0, 0.0611, 0.25], ["Hf", "4c", 0, 0.8044, 0.25], ["Rh", "4c", 0, 0.4443, 0.25], ["Ir", "4c", 0, 0.6676, 0.25]], "relaxed_in": "r²SCAN", "starting_structure": "a calculated one from the Open Quantum Materials Database"}, "values": {"filled_shells": {"Hf 5d": {"electrons_per_atom": 2.9, "centre_eV": -3.11, "lower_mark_eV": -5.1, "upper_mark_eV": -0.7}, "Rh 4d": {"electrons_per_atom": 8.3, "centre_eV": -3.11, "lower_mark_eV": -4.8, "upper_mark_eV": -1.6}, "Ir 5d": {"electrons_per_atom": 8.0, "centre_eV": -3.36, "lower_mark_eV": -4.8, "upper_mark_eV": -1.8}}, "states_at_the_fermi_level_per_eV_per_atom": 0.33, "mean_states_per_eV_per_atom_in_ranges_from_the_fermi_level": {"−1.5 to 0 eV": 0.52, "−0.3 to 0 eV": 0.42, "0 to 0.3 eV": 0.28, "0 to 1.5 eV": 0.65}, "shares_at_the_fermi_level_percent": {"Hf 5d": 37, "Ir 5d": 17, "Rh 4d": 17, "the rest": 29}, "states_at_the_fermi_level_per_eV_per_atom_of_its_element": {"Hf 5d": 0.24, "Rh 4d": 0.22, "Ir 5d": 0.22}}, "ground_state": {"method": "r²SCAN", "program": "our DFT code", "energy_above_hull_meV_per_atom": 0, "magnetic_order": "none"}, "notes_on_the_results": {"notes": ["Within 1.5 eV of the Fermi level the density of states, per eV and atom and averaged over about 0.1 eV, is highest (1.03) at +1.25 eV. Within 1.5 eV of the Fermi level it is lowest (0.28) at +0.15 eV."]}, "run_times": {"this_property": ["Our DFT code, r²SCAN single point with density of states (8 atoms, 968 k-points, 6,000-point k-mesh for the density of states): 64 s on 16 vCPUs (AMD EPYC)."]}}